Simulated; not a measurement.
{"formula": "PtAgAu", "space_group": "C2/m", "property": "relaxed structure and formation energy", "method": {"name": "r²SCAN", "program": "dft", "known_error": "On alloys and other crystals with few anions or none in our tests, it missed measured formation enthalpies by 0.05 eV per atom and volumes by 1.5% on average. Its competing phases and elements may have used any of our builds. Put on one zero, their energies agreed within 0.13 meV per atom in nine of ten, but about one magnetic run in fifty ended in another state."}, "notes": ["A learned potential took the relaxation's first steps, and DFT finished it. No distortion of lower symmetry was looked for, except any that an order of spins or orbitals brings, so the crystal may be unstable against one.", "The values with spin–orbit coupling rest on a further run, with no atom moved. All the others leave it out.", "The hull is built from a list of measured and predicted phases of these elements, in the same method. Most of those were relaxed by a learned potential and then loosely by DFT, which in a few left the potential's cell as it was.", "In our tests the cohesive energies of 22 transition metals missed by 0.4 eV per atom on average, and a compound carries its elements' errors in proportion.", "The states at the Fermi level are averaged over about 0.1 eV.", "The formation energy is relative to fcc Pt, fcc Ag and fcc Au.", "Our list of phases has no other structure of this formula, so none was compared."], "values": {"formation_energy_eV_per_atom": -0.021, "energy_above_hull_meV_per_atom": 42, "cohesive_energy_eV_per_atom": 4.01, "band_gap_eV": 0.0, "states_at_fermi_level_per_eV_per_atom": 0.4, "unenhanced_sommerfeld_coefficient_mJ_per_K2_per_mol_of_atoms": 0.94, "density_g_per_cm3": 16.69, "volume_Å3_per_atom": 16.58, "magnetic_order": "none", "formation_energy_with_spin_orbit_eV_per_atom": -0.016, "band_gap_with_spin_orbit_eV": 0.0, "states_at_fermi_level_with_spin_orbit_per_eV_per_atom": 0.43, "dimensions_of_bonding": 3, "is_polar": false, "nearest_neighbours_Å": {"Pt–Pt": 2.78, "Ag–Ag": 2.81, "Pt–Au": 2.81}, "neighbours": {"Pt": "3 Pt (1 at 2.78 and 2 at 2.82 Å), 5 Au (1 at 2.81, 2 at 2.85 and 2 at 2.86 Å) and 4 Ag (1 at 2.87 and 3 at 2.92 Å) [cuboctahedron]", "Ag": "3 Ag (2 at 2.81 and 1 at 2.85 Å), 5 Au (1 at 2.83, 2 at 2.84 and 2 at 2.92 Å) and 4 Pt (1 at 2.87 and 3 at 2.92 Å) [cuboctahedron]", "Au": "5 Pt (1 at 2.81, 2 at 2.85 and 2 at 2.86 Å), 5 Ag (1 at 2.83, 2 at 2.84 and 2 at 2.92 Å) and 2 Au at 2.87 and 2.92 Å [cuboctahedron]"}, "lowest_mixture_of_other_formulas": [{"formula": "AgAu3", "space_group": "Pm-3m", "share_of_atoms": 0.444, "formation_energy_eV_per_atom": -0.06, "structure_is_from": "the Materials Project"}, {"formula": "PtAg", "space_group": "R-3m", "share_of_atoms": 0.444, "formation_energy_eV_per_atom": -0.082, "structure_is_from": "the Materials Project"}, {"formula": "Pt", "share_of_atoms": 0.111}], "energy_above_that_mixture_meV_per_atom": 42}, "structure": {"cell": {"a": 8.814, "b": 4.07, "c": 5.785, "beta": 106.51}, "sites": [["Pt", "4i", 0.1647, 0, 0.0764], ["Ag", "4i", 0.1686, 0, 0.5827], ["Au", "4i", 0.4973, 0, 0.2466]], "relaxed_in": "r²SCAN", "before_relaxation": {"source": "a calculated one from the Alexandria database", "space_group": "C2/m", "cell": {"a": 8.897, "b": 4.154, "c": 5.76, "beta": 106.15}, "sites": [["Pt", "4i", 0.1647, 0, 0.0766], ["Ag", "4i", 0.1689, 0, 0.583], ["Au", "4i", 0.4967, 0, 0.2461]]}}, "notes_on_the_results": {"notes": ["No lower state came from starting with parallel spins."]}, "run_times": {"relaxation_and_ground_state": ["The learned potential PET-MAD, first guess at the structure, which DFT may not use (6 atoms): 12 s on 4 vCPUs (AMD EPYC).", "r²SCAN single point, 5 runs (6 atoms): from 14 s (100 k-points, spin-polarised) to 29 s (384 k-points, spin-polarised, light settings) on 4 vCPUs (Intel Xeon), summing to 1.9 min.", "r²SCAN relaxation, 2 runs (6 atoms): 15 s (432 k-points, 6 steps) and 20 s (972 k-points, 4 steps) on 16 vCPUs (Intel Xeon).", "r²SCAN single point with band energies (6 atoms, 480 k-points, bands at 596 k-points): 8 s on 16 vCPUs (AMD EPYC).", "r²SCAN single point with density of states (6 atoms, 196 k-points, 1,568-point k-mesh for the density of states): 5 s on 16 vCPUs (AMD EPYC).", "r²SCAN+SOC single point with density of states (6 atoms, 196 k-points, 1,568-point k-mesh for the density of states): 38 s on 16 vCPUs (Intel Xeon).", "Together these used 31 vCPU-minutes."]}}